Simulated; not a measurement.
{"formula": "La2ZnRhO6", "space_group": "P2_1/c", "property": "surface energy and work function", "of": {"face": "(0 0 1)", "terminations": ["La2O2, with 2 O at 1.61 Å beneath it as cut", "2 O, with ZnRh at 0.36 Å beneath it as cut"]}, "method": {"name": "r²SCAN on a slab", "program": "dft", "known_error": "In our r²SCAN tests on four faces of Fe and Ni, work functions were 0.25 to 1.0 eV too low, and Fe's mean surface energy matched measurement; other magnets' are untested."}, "notes": ["The slab was started in the crystal's magnetic order, and no other was tried at the face.", "The surface stress is rough: in our test on one face of a metal, it went from 0.8 to 1.9 N/m with the mesh and the thickness.", "The moments are sizes, for each element's outermost atoms, however deep those lie. Each is within a sphere whose radius is about 0.4 of its atom's shortest bond, so a change in that bond at the face changes the value by that alone.", "The cut breaks 18.9 La–O (2.41 to 2.78 Å), 3.2 Rh–O (1.98 Å) and 3.2 Zn–O (2.07 Å) bonds per nm², for the two new faces together.", "The slab's two sides differ, so its energy and stress are their means, and any pair of numbers is in the order of the terminations.", "The slab is bare and stoichiometric. A learned potential (PET-OMat) chose its cut and starting positions, from which r²SCAN relaxed it, with its middle held. A reconstruction may have been missed, and no other thickness was tried.", "The remaining notes are on the crystal's structure and ground state.", "r²SCAN can choose the wrong magnetic order, or give one to a crystal that really has none."], "caution": "The crystal's structure or ground state is in some doubt; see the notes after the results.", "structure": {"cell": {"a": 5.586, "b": 5.672, "c": 9.612, "beta": 125.11}, "sites": [["La", "4e", 0.2369, 0.0471, 0.7486], ["Zn", "2a", 0, 0, 0], ["Rh", "2d", 0.5, 0, 0.5], ["O", "4e", 0.1604, 0.2066, 0.4527], ["O", "4e", 0.2572, 0.7153, 0.4559], ["O", "4e", 0.3394, 0.0186, 0.2549]], "relaxed_in": "r²SCAN", "starting_structure": "a measured one from the Crystallography Open Database", "slab": {"atoms": 40, "thickness_A": 15.7, "surface_cell": {"a": 5.59, "b": 5.67, "gamma": 90.0}}}, "values": {"mean_surface_energy_J_per_m2": 1.41, "work_function_eV": [2.94, 5.16], "mean_tensile_surface_stress_averaged_over_directions_N_per_m": 1.4, "outer_atoms_move_out_from_slab_middle_A": [{"O": 0.17, "La": -0.22}, {"O": {"least": -0.61, "greatest": -0.07}}], "moment_within_spheres_of_topmost_atoms_μB": [{"Rh": 0.03}, {"Rh": 0.75}], "their_moment_within_spheres_in_the_crystal_μB": [{"Rh": 0.52}, {"Rh": 0.52}]}, "ground_state": {"method": "r²SCAN", "program": "dft", "energy_above_hull_meV_per_atom": 0, "magnetic_order": "ferromagnetic", "kind_of_order_is_decided_in_this_method": false}, "notes_on_the_results": {"notes": ["The remaining notes are on the crystal's structure and ground state.", "The magnetic order is undecided, since the lowest states are too close to rank with confidence.", "The gap depends on the order: in r²SCAN and on the same k-points, another state, with opposed spins and no net moment, has a gap of 0.30 eV.", "Without a U, the gap in r²SCAN of a compound with moments on an open d shell can be several times too narrow.", "The ground state leaves out spin–orbit coupling, which is strong on Rh, and can change or remove the moments, and with them the order and any gap."]}, "run_times": {"this_property": ["The learned potential PET-OMat, first guess at the structure, which DFT may not use (20 atoms): 9 s on 4 vCPUs (AMD EPYC).", "The learned potential PET-OMat, screening and relaxations of candidate slabs, 3 runs (at most 96 atoms): from 2.0 min (1 face) to 6.5 min (14 faces) on 16 vCPUs (AMD EPYC), summing to 11 min.", "r²SCAN relaxation in a fixed cell, 4 runs (spin-polarised, cell with vacuum): from 4.9 min (40 atoms, 35 k-points, 14 steps) to 7.8 min (80 atoms, 20 k-points, 9 steps) on 16 vCPUs (AMD EPYC), summing to 24 min.", "r²SCAN relaxation in a fixed cell (40 atoms, 35 k-points, spin-polarised, cell with vacuum, 8 steps): 11 s on one H100 GPU.", "r²SCAN single point, 7 runs (spin-polarised): from 46 s (20 atoms, 840 k-points) to 5.4 min (40 atoms, 100 k-points, cell with vacuum) on 16 vCPUs, summing to 18 min.", "r²SCAN single point (80 atoms, 35 k-points, spin-polarised, cell with vacuum): 10 s on one H100 GPU.", "r²SCAN single point with band energies, 2 runs (40 atoms, 70 k-points, bands at 29 k-points, spin-polarised, cell with vacuum): 4.9 to 6.0 min each on 16 vCPUs (AMD EPYC).", "Together these used 17 vCPU-hours and 20 s of an H100.", "These runs were for 5 cuts of its faces together."]}}